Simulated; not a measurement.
{"formula": "AgHg2PO4", "space_group": "Pbam", "property": "phonon spectrum", "method": {"name": "harmonic phonons by finite displacements in r²SCAN", "program": "The DFT code for the forces and phonopy 4.13 for the interpolation, with our own scripts for the force constants and sums", "known_error": "In our tests of r²SCAN on insulators without moments, the highest optical frequency at Γ, without any longitudinal shift, was typically 1.3% from the measured one (91 crystals) and the entropy at 298 K 1.2% (62), with nine in ten within about 6 and 4%, but one soft polar mode was 30% too low."}, "notes": ["The force constants are from frozen waves at 8 distinct wavevectors, on a superlattice that is at least 12 Å across.", "The LO–TO splitting is from Born charges and ε∞ found by perturbation theory with r²SCAN.", "The optical frequencies at Γ are without the shift of the longitudinal modes.", "The sums over the modes are given whether or not the crystal survives to each temperature, and leave out anharmonicity and thermal expansion.", "An instability between the calculated wavevectors could be missed, as could a weak one to a uniform strain.", "The Debye temperature is that of a Debye spectrum with the same mean frequency, and can lie far from the usual one, which rests on the sound waves.", "The dispersion's lines are in the reciprocal axes of the conventional cell, and run from Γ up to the wave that doubles the primitive cell. A point with * is interpolated, which is least sure for the lowest branches, and can make a real mode imaginary. At ζ = 0 the longitudinal modes have their shift for that direction. Only the lowest and the highest modes are listed, and … stands for the rest.", "Wavevectors q are in the reciprocal axes of the conventional cell.", "The values leave out spin–orbit coupling.", "The remaining notes are on the crystal's structure and ground state.", "r²SCAN puts Cu's and Ag's filled d levels too high, so such a compound's gap is typically 0.8 to 1.5 eV too narrow, and can close."], "structure": {"cell": {"a": 8.658, "b": 9.295, "c": 6.216}, "sites": [["Ag", "4g", 0.0292, 0.1492, 0], ["Hg", "8i", 0.247, 0.9687, 0.2119], ["P", "4h", 0.0429, 0.7147, 0.5], ["O", "4h", 0.119, 0.8653, 0.5], ["O", "4h", 0.1692, 0.595, 0.5], ["O", "8i", 0.0513, 0.301, 0.2912]], "relaxed_in": "r²SCAN", "starting_structure": "a measured one from the Crystallography Open Database"}, "values": {"has_imaginary_modes": false, "highest_frequency_cm-1": 1070, "optical_frequencies_at_gamma_cm-1": [22, 27, 28, 30, 33, 40, 40, 40, 41, 44, 55, 56, 57, 62, 64, 70, 75, 76, 78, 82, 83, 83, 83, 89, 99, 99, 99, 102, 112, 115, 131, 135, 138, 139, 143, 154, 155, 157, 157, 159, 161, 173, 182, 182, 196, 206, 211, 236, 240, 242, 248, 251, 267, 281, 291, 298, 305, 355, 358, 379, 380, 474, 476, 483, 486, 503, 504, 526, 527, 552, 552, 564, 578, 588, 588, 588, 591, 916, 922, 923, 926, 940, 947, 948, 952, 967, 993, 1006, 1008, 1008, 1011, 1021, 1034], "highest_longitudinal_frequency_at_gamma_cm-1": 1066, "frequencies_at_zone_boundary_cm-1": {"q = (0, 1/2, 0)": [22, 22, 28, 28, 29, 29, 31, 31, 38, 38, 40, 40, 52, 52, 58, 58, 65, 65, 70, 70, 71, 71, 75, 75, 84, 84, 95, 95, 100, 100, 107, 107, 125, 125, 137, 137, 145, 145, 156, 156, 160, 160, 161, 161, 180, 180, 196, 196, 210, 210, 241, 241, 250, 250, 261, 261, 283, 283, 303, 303, 356, 356, 379, 379, 473, 473, 486, 486, 503, 503, 527, 527, 558, 558, 573, 573, 587, 587, 590, 590, 918, 918, 933, 933, 947, 947, 956, 956, 1000, 1000, 1006, 1006, 1011, 1011, 1028, 1028], "q = (1/2, 0, 0)": [25, 25, 27, 27, 29, 29, 31, 31, 42, 42, 42, 42, 54, 54, 58, 58, 62, 62, 67, 67, 74, 74, 76, 76, 84, 84, 95, 95, 101, 101, 108, 108, 132, 132, 136, 136, 147, 147, 157, 157, 157, 157, 158, 158, 179, 179, 187, 187, 229, 229, 241, 241, 246, 246, 246, 246, 290, 290, 298, 298, 366, 366, 370, 370, 475, 475, 484, 484, 517, 517, 520, 520, 552, 552, 570, 570, 588, 588, 590, 590, 917, 917, 927, 927, 944, 944, 956, 956, 1005, 1005, 1008, 1008, 1009, 1009, 1031, 1031], "q = (1/2, 1/2, 0)": [25, 25, 26, 26, 30, 30, 34, 34, 36, 36, 39, 39, 52, 52, 60, 60, 62, 62, 70, 70, 73, 73, 80, 80, 84, 84, 88, 88, 100, 100, 116, 116, 121, 121, 133, 133, 143, 143, 157, 157, 158, 158, 161, 161, 178, 178, 180, 180, 234, 234, 243, 243, 245, 245, 248, 248, 286, 286, 300, 300, 363, 363, 370, 370, 474, 474, 486, 486, 516, 516, 518, 518, 560, 560, 567, 567, 588, 588, 590, 590, 919, 919, 929, 929, 947, 947, 952, 952, 1002, 1002, 1007, 1007, 1010, 1010, 1031, 1031], "q = (0, 0, 1/2)": [29, 34, 34, 35, 35, 37, 37, 44, 48, 50, 51, 54, 55, 58, 58, 62, 67, 72, 73, 81, 83, 85, 85, 86, 88, 93, 99, 102, 113, 115, 116, 122, 127, 127, 131, 139, 143, 144, 145, 147, 153, 156, 168, 168, 173, 175, 180, 190, 204, 207, 222, 235, 236, 239, 258, 286, 287, 293, 318, 329, 350, 352, 377, 380, 470, 479, 483, 503, 504, 515, 526, 526, 550, 550, 562, 569, 586, 587, 593, 611, 920, 921, 924, 927, 941, 945, 946, 947, 968, 972, 985, 998, 1017, 1019, 1024, 1070], "q = (0, 1/2, 1/2)": [31, 31, 35, 35, 38, 38, 39, 39, 50, 50, 52, 52, 56, 56, 64, 64, 65, 65, 78, 78, 84, 84, 85, 85, 93, 93, 102, 102, 117, 117, 118, 118, 124, 124, 134, 134, 140, 140, 150, 150, 153, 153, 170, 170, 172, 172, 180, 180, 203, 203, 234, 234, 244, 244, 271, 271, 288, 288, 320, 320, 350, 350, 379, 379, 479, 479, 496, 496, 503, 503, 526, 526, 551, 551, 566, 566, 590, 590, 599, 599, 919, 919, 929, 929, 943, 943, 948, 948, 971, 971, 988, 988, 1021, 1021, 1040, 1040], "q = (1/2, 1/2, 1/2)": [31, 31, 35, 35, 37, 37, 43, 43, 46, 46, 54, 54, 54, 54, 62, 62, 68, 68, 74, 74, 86, 86, 87, 87, 96, 96, 102, 102, 110, 110, 118, 118, 126, 126, 134, 134, 141, 141, 151, 151, 153, 153, 167, 167, 169, 169, 183, 183, 214, 214, 225, 225, 250, 250, 257, 257, 300, 300, 316, 316, 361, 361, 365, 365, 483, 483, 490, 490, 516, 516, 517, 517, 551, 551, 565, 565, 593, 593, 596, 596, 920, 920, 927, 927, 945, 945, 946, 946, 978, 978, 984, 984, 1024, 1024, 1032, 1032], "q = (1/2, 0, 1/2)": [32, 32, 34, 34, 40, 40, 42, 42, 44, 44, 51, 51, 53, 53, 66, 66, 68, 68, 77, 77, 84, 84, 85, 85, 97, 97, 103, 103, 115, 115, 118, 118, 122, 122, 137, 137, 140, 140, 151, 151, 157, 157, 164, 164, 168, 168, 186, 186, 209, 209, 224, 224, 239, 239, 277, 277, 294, 294, 314, 314, 362, 362, 365, 365, 472, 472, 500, 500, 517, 517, 517, 517, 550, 550, 566, 566, 586, 586, 602, 602, 919, 919, 927, 927, 944, 944, 948, 948, 972, 972, 989, 989, 1018, 1018, 1041, 1041]}, "dispersion_cm-1": {"(ζ, 0, 0)": {"ζ = 0": [0, 0, 0, 22, 27, 28, 30, 33, 40, 40, 40, 41, 44, 55, 56, 57, 64, "…", 1008, 1011, 1021, 1023, 1034], "ζ = 1/4*": [16, 18, 24, 25, 27, 27, 29, 33, 38, 41, 41, 44, 50, 50, 55, "…", 1008, 1011, 1016, 1026, 1034], "ζ = 1/2": [25, 25, 27, 27, 29, 29, 31, 31, 42, 42, 43, 43, 54, 54, 58, 58, 62, 62, 67, 67, 74, 74, 76, 76, 84, 84, 95, 95, 101, 101, "…", 956, 956, 1005, 1005, 1008, 1008, 1009, 1009, 1031, 1031]}, "(0, ζ, 0)": {"ζ = 0": [0, 0, 0, 22, 27, 28, 30, 33, 40, 40, 40, 41, 44, 55, 56, 57, 62, "…", 1008, 1008, 1011, 1027, 1034], "ζ = 1/4*": [14, 17, 22, 26, 27, 28, 30, 36, 36, 37, 39, 42, 46, 54, 55, "…", 1007, 1009, 1011, 1027, 1032], "ζ = 1/2": [22, 22, 28, 28, 29, 29, 31, 31, 38, 38, 40, 40, 52, 52, 58, 58, 65, 65, 70, 70, 71, 71, 75, 75, 84, 84, 95, 95, 100, 100, "…", 957, 957, 1000, 1000, 1006, 1006, 1011, 1011, 1028, 1028]}, "(0, 0, ζ)": {"ζ = 0": [0, 0, 0, 22, 27, 28, 30, 33, 40, 40, 40, 41, 44, 55, 56, 57, 62, "…", 1008, 1008, 1021, 1034, 1066], "ζ = 1/4*": [20, 22, 31, 32, 32, 34, 41, 42, 45, 49, 50, 51, 55, 55, 56, 67, "…", 1010, 1013, 1019, 1020, 1068], "ζ = 1/2": [29, 34, 34, 35, 35, 37, 37, 44, 48, 50, 51, 54, 55, 58, 58, 62, "…", 998, 1017, 1019, 1024, 1070]}}, "density_of_states": {"bin_width_cm-1": 100, "percent_of_modes": [29, 21, 11, 6, 4, 12, 1, 0, 0, 11, 5]}, "mean_frequency_cm-1": 347, "mean_frequency_by_element_cm-1": {"Ag": 92, "Hg": 84, "P": 613, "O": 475}, "debye_temperature_of_the_mean_frequency_K": 665, "widest_gap_cm-1": 305, "branch_groups": [{"branches": 60, "range_cm-1": [0, 329], "kinetic_energy_percent": {"Hg": 40, "O": 34, "Ag": 20}}, {"branches": 4, "range_cm-1": [350, 381], "kinetic_energy_percent": {"O": 95}}, {"branches": 8, "range_cm-1": [470, 528], "kinetic_energy_percent": {"O": 84, "P": 16}}, {"branches": 4, "range_cm-1": [550, 578], "kinetic_energy_percent": {"O": 76, "P": 23}}, {"branches": 4, "range_cm-1": [586, 611], "kinetic_energy_percent": {"O": 82, "P": 18}}, {"branches": 16, "range_cm-1": [916, 1070], "kinetic_energy_percent": {"O": 68, "P": 32}}], "zero_point_energy_meV_per_atom": 64.5, "vibrational_free_energy_meV_per_atom": {"50 K": 63, "100 K": 59, "200 K": 41, "298 K": 15, "600 K": -101, "1000 K": -308}, "vibrational_entropy_J_per_K_mol_atoms": {"50 K": 5.5, "100 K": 12.1, "200 K": 21.9, "298 K": 28.9, "600 K": 43.7, "1000 K": 55.6}, "isochoric_heat_capacity_J_per_K_mol_atoms": {"50 K": 7.3, "100 K": 11.8, "200 K": 16.4, "298 K": 19.0, "600 K": 22.7, "1000 K": 24.0}, "isochoric_specific_heat_at_298_K_J_per_g_K": 0.252, "mean_on_site_force_constant_N_per_m": {"Ag": 69, "Hg": 132, "P": 908, "O": 301}, "rms_displacement_along_one_axis_at_298_K_Å": {"Ag": 0.132, "Hg": 0.125, "P": 0.086, "O": 0.115}, "rms_displacement_along_one_axis_at_0_K_Å": {"Ag": 0.047, "Hg": 0.039, "P": 0.042, "O": 0.062}, "rms_displacement_by_axis_at_298_K_Å": {"Ag": {"a": 0.166, "b": 0.109, "c": 0.113}, "Hg": {"a": 0.135, "b": 0.148, "c": 0.082}, "P": {"a": 0.094, "b": 0.086, "c": 0.077}, "O": {"a": 0.128, "b": 0.116, "c": 0.099}}}, "ground_state": {"method": "r²SCAN", "program": "dft", "energy_above_hull_meV_per_atom": 0, "magnetic_order": "none"}, "notes_on_the_results": {"notes": ["The zone's boundary is listed only where a wave doubles the cell. The softest mode there has 91% of its kinetic energy on Hg. Hg moves furthest."]}, "run_times": {"this_property": ["r²SCAN single point, 125 runs: from 33 s (32 atoms, 64 k-points) to 7.8 min (64 atoms, 32 k-points) on 16 vCPUs (Intel Xeon), summing to 4.5 h.", "r²SCAN DFPT permittivity and Born charges with their ground state (32 atoms, 36 k-points, further k-points of its own for the field's response): 4.0 min on 16 vCPUs (Intel Xeon).", "phonopy, phonon spectrum and thermal properties from given force constants (32 atoms): 5 s on 4 vCPUs (AMD EPYC).", "phonopy, phonon density of states from given force constants (32 atoms): 2 s on 4 vCPUs (AMD EPYC).", "phonopy, phonon dispersion from given force constants (32 atoms): 1 s on 4 vCPUs (AMD EPYC).", "Together these used 73 vCPU-hours."]}}